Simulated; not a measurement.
{"step": "Ru(cymene)(chd)* + O* → Ru(cymene)* + cyclo[CH(O)CH2CH2CHCHCH]*", "abbreviations": {"cymene": "p-cymene, C10H14", "chd": "1,3-cyclohexadiene, C6H8"}, "face": "Ru(10-11)", "about": "Part of a network of reactions for the thermal atomic layer deposition of Ru on itself. The slab was cut from the crystal at rev-vdW-DF2's lattice (a = 2.711, c = 4.276 Å), and is 6.5 Å thick, with its lowest 50% of atoms held. In rev-vdW-DF2 its surface energy is 10% above that of the lowest face that was tried, (0001). In rev-vdW-DF2's tests of this slab with Cl, CO and an adatom, a finer k-mesh than the energies' moved an energy of adsorption by up to 0.02 eV (1.0%), a wider cell (where the site was the same) by 0.008 eV (0.4%), and more held layers by 0.09 eV (4.8%), where the percentages are of those energies' mean size.", "method": "Plane-wave PAW DFT in our DFT code. rev-vdW-DF2 made the structures and vibrations, from starts that learned potentials proposed, and r²SCAN+rVV10, optB88-vdW and RPBE are single points on those structures. optB88-vdW is close kin to rev-vdW-DF2, so their agreement shows little, and RPBE has no dispersion, so it binds large fragments too weakly. A star marks what is adsorbed. Each fragment is alone in its cell on a clean face, where a film that grows is crowded and rough. Energies are electronic, with no zero-point energy unless they say so. The slab is Ru96, with its lowest 48 atoms held, in a cell of 1.59 nm² by 27.5 Å, with a dipole correction. Its k-mesh is 2×2 shifted for structures and 2×2 shifted for energies, which are extrapolated from a Gaussian smearing of 0.2 eV. Each energy had a search for lower electronic states. rev-vdW-DF2's also tested for a magnet, and the other methods have spin only where it found one. Wavenumbers are with the slab held still, so by the reduced mass the stretch of a bond to one of its atoms is too low, by up to about half where that atom is much the lighter. Reactants and products are each at their lowest found, and apart, from runs that aren't among those timed here. For a metal complex that any cycle doses, a whole silane, H2, O2, O3 and N2O, that is only among the forms in which it lands from the gas. Atoms count as bonded within 1.22 times the sum of their covalent radii plus 0.1 Å, and hollows of different stacking aren't told apart.", "search": "The learned potential PET-MAD began 64 scans, and refined the lowest. Another learned potential climbed from 32 copies of the lowest tops. DFT tried 1 of the lowest paths, and a lower one may exist. Moves between sites and conformers are taken to be faster than the step. One calculator jumped between all these structures, which is the likely cause of any warning on its trajectory's energy.", "known_errors": ["Against 15 barriers of small molecules on Ru, Rh, Ir and NiAl, derived from measurements (three are those of functionals that match molecular beams, one of them RPBE), the mean absolute error was 0.41 eV (46% of the mean size) in rev-vdW-DF2, 0.50 (55%) in r²SCAN+rVV10, 0.35 (39%) in optB88-vdW and 0.16 (18%) in RPBE. On average rev-vdW-DF2 put the 7 from the gas 0.56 eV (77%) too low, the 5 splittings on the surface 0.29 eV (31%) too low and the 3 recombinations 0.28 eV (22%) too high. In rev-vdW-DF2, 29 differences between them of over 0.2 eV (0.87 on average) were 58% off, and 86% had the right sign. So rev-vdW-DF2 missed our pass mark (0.2 eV and 25%, with differences under 50% off and 85% right in sign). RPBE met it. Trends between faces are barely tested. No measured case had a halogen, a precursor or a large ligand, or was on Mo or a silicide.", "In all 26 whole reactions that were checked against tabulated enthalpies (of metal halides, carbonyls and RuO₄), all four methods put the way from the gaseous precursor to the film too far uphill, by a mean 1.6 to 1.9 eV a molecule (47% to 57% of the mean size). Their spread doesn't show this error, and how it's shared among the steps is unknown.", "A random 162 steps were searched again on PET-MAD alone, about three times as hard and from another seed. In rev-vdW-DF2 its top was over 0.1 eV lower (about 14% of a typical barrier) in 24, and that much higher in 11. Only 10 of the lower ones were converged saddles that lead to the products, and those were at most 0.5 eV lower.", "As a test of the program alone, VASP made r²SCAN+rVV10 single points on the same structures for 1099 steps of smaller fragments without spin. Its barriers differed from our DFT code's by a mean 0.004 eV (0.6% of their mean size), and by at most 0.03."], "outcome": "On the lowest proposed path DFT couldn't converge this step's saddle, so the barrier is only an estimate, which may be too high or too low. The top is no stationary point: DFT relaxed it with its reacting coordinates held where PET-MAD's path was highest, and with springs on any other bond within the adsorbate that was about to part. Its distances from the slab were held too, as a first relaxation slid away from that point or was otherwise unsound. ", "reaction_energy_eV": {"rev-vdW-DF2": -2.34, "r²SCAN+rVV10": -2.48, "optB88-vdW": -2.4, "RPBE": -2.26, "range": "0.22 eV, 9% of their mean size (0.14 eV without RPBE)", "signs": "agree"}, "in_rev-vdW-DF2": {"apart": {"Ru(cymene)(chd)*": "C to 1 Ru (×4); H to 1 Ru", "O*": "O to 3 Ru", "Ru(cymene)*": "Ru to 4 Ru", "cyclo[CH(O)CH2CH2CHCHCH]*": "O to 2 Ru; C to 2 Ru; H to 1 Ru; C to 1 Ru (×2)"}, "at_the_top": {"bonds_to_the_slab_Å": {"C38–Ru(s)": [2.21]}, "own_bonds_Å": {"Ru1–C6": 2.18, "C2–C6": 1.5, "Ru1–C7": 2.12, "C6–C7": 1.45, "Ru1–C9": 2.22, "C7–C9": 1.43, "Ru1–C11": 2.28, "C9–C11": 1.42, "C11–C12": 1.51, "C12–C14": 1.52, "C12–C18": 1.53, "Ru1–C22": 2.28, "C11–C22": 1.43, "Ru1–C24": 2.28, "C6–C24": 1.42, "C22–C24": 1.41, "Ru1–C26": 2.28, "Ru1–C28": 2.19, "C26–C28": 1.43, "Ru1–C30": 2.17, "C28–C30": 1.44, "C30–C32": 1.52, "C32–C35": 1.53, "C26–C38": 1.46, "C35–C38": 1.52, "C38–H39": 1.16}, "bader_charge_e": -0.61, "bader_charges_e": {"Ru1": 0.65, "C2": 0.04, "C6": -0.05, "C7": -0.09, "C9": -0.07, "C11": -0.07, "C12": 0.08, "C14": 0.0, "C18": 0.02, "C22": -0.12, "C24": -0.07, "C26": -0.1, "C28": -0.11, "C30": -0.12, "C32": 0.04, "C35": 0.05, "C38": -0.2, "O40": -0.84}, "work_function_eV": {"clean": 5.2, "with_it": 3.62}, "d_band_centre_of_the_bonded_atoms_when_clean_eV": -1.37, "largest_move_of_a_slab_atom_Å": 0.16}}, "notes": ["Ru(cymene)(chd)* is taken as it lands from the gas, with no full bond from its Ru to the slab. A form with one may be much lower, and may be the one in which it lands on another face.", "Whatever has over nine atoms other than H is in a wider cell than the rest. Each energy is taken against its own cell's clean slab."], "run_times": ["a search for a fragment's poses with the learned potential PET-MAD (135 atoms): 1,591 s on 16 vCPUs (AMD EPYC).", "a search for a step's saddles with the learned potential PET-MAD (136 atoms): 6,820 s on 16 vCPUs (AMD EPYC).", "rev-vdW-DF2 search for a saddle and its ends in our DFT code, with the learned potential PET-MAD choosing the steps (136 atoms): 37,760 s on 16 vCPUs (Intel Xeon).", "rev-vdW-DF2 relaxation of a slab in our DFT code (96 atoms): 107 s on 16 vCPUs (Intel Xeon).", "rev-vdW-DF2 single point on a slab in our DFT code, with a search for lower electronic states, 3 runs (96 to 136 atoms): 41 to 762 s each on 16 vCPUs (AMD EPYC, Intel Xeon).", "r²SCAN+rVV10 single point on a slab in our DFT code, with a search for lower electronic states, 2 runs (96 to 136 atoms): 284 to 696 s each on 16 vCPUs (AMD EPYC, Intel Xeon).", "optB88-vdW single point on a slab in our DFT code, with a search for lower electronic states, 2 runs (96 to 136 atoms): 58 to 269 s each on 16 vCPUs (AMD EPYC, Intel Xeon).", "RPBE single point on a slab in our DFT code, with a search for lower electronic states, 2 runs (96 to 136 atoms): 48 to 98 s each on 16 vCPUs (AMD EPYC, Intel Xeon).", "searches for saddles and their ends with a learned potential, and not DFT (136 atoms): 30 s on one shared H100.", "rev-vdW-DF2 relaxation of a held top in our DFT code, with the learned potential PET-MAD choosing the steps (136 atoms): 314 s on 16 vCPUs (Intel Xeon).", "rev-vdW-DF2 force constants of an adsorbate by finite differences in our DFT code, 7 runs (136 atoms): 1,385 to 5,264 s each on 16 vCPUs (AMD EPYC, Intel Xeon)."]}